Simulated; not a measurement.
{"formula": "BaCu2Se2", "space_group": "I4/mmm", "property": "phonon spectrum", "method": {"name": "harmonic phonons by finite displacements in r²SCAN", "program": "The DFT code for the forces and phonopy 4.13 for the interpolation, with our own scripts for the force constants and sums", "known_error": "In our tests of r²SCAN on insulators without moments, the highest optical frequency at Γ, without any longitudinal shift, was typically 1.3% from the measured one (91 crystals) and the entropy at 298 K 1.2% (62), with nine in ten within about 6 and 4%, but one soft polar mode was 30% too low."}, "notes": ["The force constants are from frozen waves at 10 distinct wavevectors, on a superlattice that is at least 11 Å across.", "The LO–TO splitting is from Born charges and ε∞ found by perturbation theory with r²SCAN.", "The sums over the modes are given whether or not the crystal survives to each temperature, and leave out anharmonicity and thermal expansion.", "An instability between the calculated wavevectors could be missed, as could a weak one to a uniform strain.", "The Debye temperature is that of a Debye spectrum with the same mean frequency, and can lie far from the usual one, which rests on the sound waves.", "The dispersion's lines are in the reciprocal axes of the conventional cell, and run from Γ up to the wave that doubles the primitive cell. A point with * is interpolated, which is least sure for the lowest branches, and can make a real mode imaginary. At ζ = 0 the longitudinal modes have their shift for that direction.", "Wavevectors q are in the reciprocal axes of the conventional cell.", "The remaining notes are on the crystal's structure and ground state.", "A real form can lie above another if it is made at high pressure or temperature. DFT can also misrank two forms, as r²SCAN puts rutile above anatase, and hcp Co above bcc.", "r²SCAN puts Cu's and Ag's filled d levels too high, so such a compound's gap is typically 0.6 to 1.1 eV too narrow, and can close."], "structure": {"cell": {"a": 4.038, "c": 13.185}, "sites": [["Ba", "2a", 0, 0, 0], ["Cu", "4d", 0, 0.5, 0.25], ["Se", "4e", 0, 0, 0.3621]], "relaxed_in": "r²SCAN", "starting_structure": "a measured one from the Crystallography Open Database"}, "values": {"has_imaginary_modes": false, "highest_frequency_cm-1": 183, "optical_frequencies_at_gamma_cm-1": [46, 46, 71, 71, 86, 98, 113, 113, 137, 156, 156, 182], "frequencies_at_zone_boundary_cm-1": {"q = (0, 0, 1)": [29, 29, 42, 42, 67, 67, 82, 90, 97, 109, 109, 157, 157, 168, 179], "q = (1/2, 0, 1/2)": [41, 46, 47, 55, 66, 69, 80, 80, 118, 133, 139, 152, 156, 179, 181], "q = (1/2, 1/2, 0)": [45, 57, 64, 65, 68, 84, 84, 95, 99, 157, 160, 164, 169, 171, 181]}, "dispersion_cm-1": {"(ζ, 0, 0)": {"ζ = 0": [0, 0, 0, 46, 46, 71, 76, 86, 98, 113, 137, 156, 156, 164, 182], "ζ = 1/4*": [29, 33, 48, 65, 67, 67, 73, 84, 96, 123, 137, 151, 166, 170, 181], "ζ = 1/2": [41, 45, 46, 56, 66, 69, 80, 81, 119, 133, 139, 148, 162, 175, 183], "ζ = 3/4*": [39, 42, 44, 61, 63, 69, 83, 92, 102, 118, 138, 152, 154, 171, 181], "ζ = 1": [29, 29, 42, 42, 67, 67, 82, 90, 97, 109, 109, 157, 157, 168, 179]}, "(ζ, ζ, 0)": {"ζ = 0": [0, 0, 0, 46, 46, 71, 76, 86, 98, 113, 137, 156, 156, 164, 182], "ζ = 1/8*": [19, 35, 47, 52, 57, 75, 77, 79, 93, 124, 135, 158, 162, 163, 181], "ζ = 1/4": [38, 57, 59, 61, 64, 73, 86, 87, 91, 139, 143, 164, 164, 169, 180], "ζ = 3/8*": [48, 53, 58, 65, 67, 82, 84, 96, 101, 149, 156, 168, 168, 169, 180], "ζ = 1/2": [45, 57, 64, 65, 68, 84, 84, 95, 99, 157, 160, 164, 169, 171, 181]}, "(0, 0, ζ)": {"ζ = 0": [0, 0, 0, 46, 46, 71, 71, 98, 113, 113, 115, 156, 156, 166, 182], "ζ = 1/4*": [9, 9, 25, 46, 46, 71, 71, 98, 112, 112, 113, 156, 156, 167, 181], "ζ = 1/2": [18, 18, 45, 45, 48, 69, 69, 98, 109, 111, 111, 156, 156, 167, 180], "ζ = 3/4*": [26, 26, 44, 44, 68, 68, 68, 97, 100, 110, 110, 157, 157, 168, 179], "ζ = 1": [29, 29, 42, 42, 67, 67, 82, 90, 97, 109, 109, 157, 157, 168, 179]}}, "density_of_states": {"bin_width_cm-1": 10, "percent_of_modes": [0, 0, 1, 4, 9, 8, 12, 10, 10, 4, 2, 2, 2, 3, 7, 8, 7, 8, 5]}, "mean_frequency_cm-1": 104, "mean_frequency_by_element_cm-1": {"Ba": 74, "Cu": 88, "Se": 135}, "debye_temperature_of_the_mean_frequency_K": 199, "widest_gap_cm-1": 0, "zero_point_energy_meV_per_atom": 19.3, "vibrational_free_energy_meV_per_atom": {"50 K": 18, "100 K": 10, "200 K": -20, "298 K": -61, "600 K": -234, "1000 K": -522}, "vibrational_entropy_J_per_K_mol_atoms": {"50 K": 8.6, "100 K": 20.4, "200 K": 35.9, "298 K": 45.5, "600 K": 62.7, "1000 K": 75.4}, "isochoric_heat_capacity_J_per_K_mol_atoms": {"50 K": 13.2, "100 K": 20.3, "200 K": 23.6, "298 K": 24.3, "600 K": 24.8, "1000 K": 24.9}, "isochoric_specific_heat_at_298_K_J_per_g_K": 0.288, "mean_on_site_force_constant_N_per_m": {"Ba": 51, "Cu": 35, "Se": 95}, "rms_displacement_along_one_axis_at_298_K_Å": {"Ba": 0.125, "Cu": 0.161, "Se": 0.111}, "rms_displacement_along_one_axis_at_0_K_Å": {"Ba": 0.044, "Cu": 0.06, "Se": 0.045}, "rms_displacement_by_axis_at_298_K_Å": {"Ba": {"c": 0.153, "perpendicular to c": 0.108}, "Cu": {"c": 0.14, "perpendicular to c": 0.17}, "Se": {"c": 0.114, "perpendicular to c": 0.11}}}, "ground_state": {"method": "r²SCAN", "program": "dft", "energy_above_hull_meV_per_atom": 28, "magnetic_order": "none"}, "notes_on_the_results": {"notes": ["The optical frequencies at Γ are without the shift of the longitudinal modes, which takes none above the highest.", "The zone's boundary is listed only where a wave doubles the cell. The softest mode there has 40% of its kinetic energy on Cu, 31% on Ba and 28% on Se, and moves the atoms mostly perpendicular to c. Cu moves furthest.", "The spectrum has no gap wider than 6 cm⁻¹.", "The remaining notes are on the crystal's structure and ground state.", "Another structure of this formula, a measured one (COD 1521194) in space group Pnma, lies 27 meV per atom below the crystal."]}, "run_times": {"this_property": ["r²SCAN single point, 7 runs (5 atoms, 512 k-points): 16 to 50 s each on 4 vCPUs (AMD EPYC), summing to 4.8 min.", "r²SCAN single point, 29 runs: from 14 s (10 atoms, 256 k-points) to 74 s (20 atoms, 128 k-points) on 16 vCPUs (AMD EPYC), summing to 22 min.", "r²SCAN DFPT permittivity and Born charges with their ground state (5 atoms, 400 k-points, 2,025-point k-mesh for the density and further k-points of its own for the field's response): 53 s on 16 vCPUs (AMD EPYC).", "phonopy, phonon spectrum and thermal properties from given force constants (5 atoms): 2 s on 4 vCPUs (AMD EPYC).", "phonopy, phonon density of states from given force constants (5 atoms): 2 s on 4 vCPUs (AMD EPYC).", "phonopy, phonon dispersion from given force constants (5 atoms): 2 s on 4 vCPUs (AMD EPYC).", "Together these used 6.3 vCPU-hours."]}}